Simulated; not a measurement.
{"formula": "SrLa4Sb5", "space_group": "Immm", "property": "plasma frequency and Fermi velocity", "method": {"name": "r²SCAN+rVV10", "program": "The DFT code and BoltzTraP2 26.3.1", "known_error": "In our tests on 28 metals, its plasma frequencies missed the measured ones by 13% in the median and were mostly too high, most of all in the magnets Fe and FeSn, at 1.7 and 2.6 times the measured."}, "notes": ["BoltzTraP2 interpolated the bands from 684 irreducible k-points. The sums over the Fermi surface are at 300 K, without spin–orbit coupling. The plasma frequency is Drude's, unscreened. All electrons are taken to have one mean free path λ, which isn't calculated. Correlations that make electrons heavier are left out."], "structure": {"cell": {"a": 4.633, "b": 6.554, "c": 23.239}, "sites": [["Sr", "2a", 0, 0, 0], ["La", "4i", 0, 0, 0.2006], ["La", "4i", 0, 0, 0.4013], ["Sb", "2d", 0.5, 0, 0.5], ["Sb", "4j", 0.5, 0, 0.1049], ["Sb", "4j", 0.5, 0, 0.3011]], "relaxed_in": "r²SCAN+rVV10", "starting_structure": "a calculated one from the Alexandria database"}, "values": {"plasma_frequency_eV": 2.19, "rms_fermi_velocity_1e5_m_per_s": 3.48, "resistivity_times_mean_free_path_1e-16_ohm_m2": 39.6, "lowest_plasma_frequency_eV": 1.83, "highest_plasma_frequency_eV": 2.36, "resistivity_times_mean_free_path_along_best_axis_1e-16_ohm_m2": 34.0, "resistivity_times_mean_free_path_along_worst_axis_1e-16_ohm_m2": 52.2}, "ground_state": {"method": "r²SCAN+rVV10", "program": "dft", "energy_above_hull_meV_per_atom": 52, "magnetic_order": "none"}, "notes_on_the_results": {"notes": ["The plasma frequency is 2.36 eV along b, 2.34 along a and 1.83 along c, with a root mean square of 2.19. On their own k-mesh, these sums have 0.53 states per eV and atom at the Fermi level.", "The resistivity times λ is 34.0 × 10⁻¹⁶ Ω m² along b, 36.9 along a and 52.2 along c, with a harmonic mean of 39.6.", "The remaining notes are on the crystal's structure and ground state.", "Spin–orbit coupling takes the ground state's density of states at the Fermi level from 0.50 to 0.38 per eV per atom."]}, "run_times": {"this_property": ["r²SCAN+rVV10 single point with band energies, 7 runs (10 atoms, 120 k-points): from 11 s (bands at 268 k-points) to 37 s (bands at 320 k-points) on 16 vCPUs (AMD EPYC), summing to 2.7 min.", "BoltzTraP2, band interpolation and Boltzmann transport, 4 runs (10 atoms): from 2 s (6 bands, 48 irreducible k-points) to 4 s (7 bands, 684 irreducible k-points) on 4 vCPUs (Intel Xeon), summing to 11 s.", "Together these used 44 vCPU-minutes."]}}